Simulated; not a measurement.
{"formula": "LuPt3", "space_group": "Pm-3m", "property": "relaxed structure and ground state", "method": {"name": "LDA", "program": "dft", "in_general": "The crystal is relaxed with density functional theory in a plane-wave PAW code, using LDA, the local density approximation, with spin. DFT starts from a learned potential's guess (PET-MAD or PET-OMat) where that lies near the starting structure, and from the starting structure too where the guess goes far. A few collinear magnetic orders are tried wherever a moment survives, and the relaxation keeps the starting symmetry unless such an order lowers it. All this is at 0 K, for perfectly ordered crystals, without zero-point energy, spin–orbit coupling, a Hubbard U or long-range dispersion forces.", "caveats": ["Its PAW files were made for PBE, and in tests two programs' LDA formation energies typically differed by 0.01 eV per atom, and by 0.02 in oxides."]}, "values": {"volume_Å3_per_atom": 15.91, "density_g_per_cm3": 19.84, "formation_energy_eV_per_atom": -1.078, "band_gap_eV": 0.0, "magnetic_order": "none"}, "structure": {"cell": {"a": 3.992}, "sites": [["Lu", "1a", 0, 0, 0], ["Pt", "3c", 0, 0.5, 0.5]], "relaxed_in": "LDA", "starting_structure": "a measured one from the Crystallography Open Database", "before_relaxation": {"space_group": "Pm-3m", "cell": {"a": 4.027}, "sites": [["Lu", "1a", 0, 0, 0], ["Pt", "3c", 0, 0.5, 0.5]]}}, "measured": ["Measured at an unlisted temperature: a = 4.027 Å (Erdmann and Keller, Journal of Solid State Chemistry 7, 40, 1973; COD 1523563). The relaxed volume is 2.6% smaller."], "notes_on_the_results": {"notes": ["Relaxed LuPt₃: space group Pm-3m, 4 atoms in the primitive cell, 15.91 Å³ per atom, 19.84 g/cm³", "Neighbours: Lu has 12 Pt at 2.82 Å [cuboctahedron]. Pt has 4 Lu at 2.82 Å and 8 Pt at 2.82 Å [cuboctahedron]. The shortest Lu–Lu distance is 3.99 Å.", "Formation energy: −1.078 eV per atom, from hcp Lu (space group P6_3/mmc) and fcc Pt (space group Fm-3m).", "Magnetism: no moments. No lower state came from starting with parallel spins.", "Band gap (LDA): none, so it is a metal. The density of states at the Fermi level, averaged over about 0.1 eV, is 0.73 per eV per atom."]}, "run_times": {"this_calculation": ["LDA single point, 4 runs (4 atoms): from 3 s (128 k-points, spin-polarised) to 4 s (500 k-points, spin-polarised, light settings) on 4 vCPUs, summing to 13 s.", "LDA relaxation, 2 runs (4 atoms, 5 steps): 4 s (9×9×9 k-mesh) and 8 s (3,456 k-points) on 4 vCPUs (AMD EPYC).", "LDA single point with band energies (4 atoms, 686 k-points, bands at 140 k-points): 7 s on 4 vCPUs (Intel Xeon).", "Together these used 2.1 vCPU-minutes."]}}